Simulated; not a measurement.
{"formula": "BN", "space_group": "P6_3/mmc", "property": "band gap under pressure", "method": {"name": "r²SCAN+rVV10, from cells of slightly less and more volume with the shape and atoms relaxed, at 0 K", "program": "dft", "known_error": "In our tests of r²SCAN on nine mostly stiff crystals without moments, the gap's dE/d ln V was on average 1.0 eV from the measured one and its dE/dP 7 meV per GPa, though a soft crystal's error per GPa can be many times that."}, "notes": ["Its molecules, chains or layers are only weakly bound to one another, so the modulus, and any slope per GPa, is rough.", "The remaining notes are on the crystal's structure and ground state.", "The gap in r²SCAN+rVV10 is typically 20 to 30% too narrow, by our tests."], "structure": {"cell": {"a": 2.501, "c": 6.525}, "sites": [["B", "2c", "1/3", "2/3", 0.25], ["N", "2d", "1/3", "2/3", 0.75]], "relaxed_in": "r²SCAN+rVV10", "starting_structure": "a measured one from the Crystallography Open Database"}, "values": {"gap_slope_with_pressure_meV_per_GPa": -36.1, "gap_slope_with_log_volume_eV": 1.27, "least_direct_gap_slope_with_log_volume_eV": 2.99, "hydrostatic_bulk_modulus_GPa": 35.2}, "measured": ["The measured slope of the gap with pressure is −36 meV/GPa, for the indirect gap, from the optical absorption edge (quoted by Koronski et al., arXiv:1905.07985, 2019).", "The measured bulk modulus is 27.4 GPa, at room temperature, by X-ray diffraction under pressure, on a powder (Muhammad et al., arXiv:2307.07533, 2023).", "Crystals usually soften as they warm, so a modulus that is measured at room temperature tends to lie below the true one at 0 K.", "Measured: bulk modulus 36.7 GPa (h-BN).", "Measured: bulk modulus 36.5 GPa (hexagonal (graphite-like), 300 K).", "Measured: bulk modulus 27.4 GPa (hexagonal layered, AA' stacking, 300 K, high-pressure powder XRD in diamond anvil cell).", "Measured: pressure slope of the gap -36 meV/GPa (for the indirect gap, from the optical absorption edge)."], "ground_state": {"method": "r²SCAN+rVV10", "program": "dft", "energy_above_hull_meV_per_atom": 0, "band_gap_eV": 4.72, "magnetic_order": "none"}, "notes_on_the_results": {"notes": ["With 2% less and more volume (steps of 0.02 in ln V), and the shape and atoms relaxed, the pressure changes by +0.78 and −0.63 GPa, which is a bulk modulus of 35.2 GPa. Each 1% of volume changes a by 0.03% and c by 0.94%.", "The r²SCAN+rVV10 gap changes by −23 meV when squeezed and by +28 meV when stretched, so dE/d ln V is 1.27 eV and dE/dP is −36.1 meV per GPa.", "The least direct gap changes by −59 meV when squeezed and by +61 meV when stretched, so its dE/d ln V is 2.99 eV and its dE/dP is −85.1 meV per GPa."]}, "run_times": {"this_property": ["r²SCAN+rVV10 relaxation in a fixed cell, 5 runs (4 atoms, 1,350 k-points, 1 step): 3 s each on 4 vCPUs (AMD EPYC), summing to 15 s.", "r²SCAN+rVV10 single point with band energies, 3 runs (4 atoms, 324 k-points, bands at 74 k-points): 2 to 3 s each on 4 vCPUs (AMD EPYC), summing to 7 s.", "Together these used 88 vCPU-seconds."]}}